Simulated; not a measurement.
{"formula": "Ag2CdGeS4", "space_group": "Pmn2_1", "property": "lattice thermal conductivity", "of": {"temperature_K": 600}, "method": {"name": "the phonons' Boltzmann equation with three-phonon, four-phonon and isotope scattering, and wave-like tunnelling between branches, on forces from r²SCAN", "program": "The DFT code, phono3py 4.13 and FourPhonon 1.3, with our own scripts for the force constants", "known_error": "In our tests near 300 K, some in PBEsol, crystals that were too anharmonic for this method or had imaginary modes came out at 0.3 to 4 times the measured value."}, "notes": ["The crystal is taken as perfectly ordered, and any mixing of its elements on one kind of site, as in a solid solution, would usually lower the conductivity, and greatly if their masses differ widely.", "Wavevectors q are in the reciprocal axes of the conventional cell.", "The remaining notes are on the crystal's structure and ground state.", "r²SCAN puts Cu's and Ag's filled d levels too high, so such a compound's gap is typically 0.6 to 1.1 eV too narrow, and can close."], "caution": "Some of these results are doubtful; see the notes after them.", "structure": {"cell": {"a": 7.79, "b": 7.096, "c": 6.656}, "sites": [["Ag", "4b", 0.242, 0.1725, 0], ["Cd", "2a", 0, 0.3583, 0.4812], ["Ge", "2a", 0, 0.6734, 0.9847], ["S", "2a", 0, 0.3809, 0.8657], ["S", "2a", 0, 0.68, 0.319], ["S", "4b", 0.2317, 0.8308, 0.8778]], "relaxed_in": "r²SCAN", "starting_structure": "a calculated one from the Materials Project"}, "values": {"conductivity_W_per_m_K": null}, "ground_state": {"method": "r²SCAN", "program": "dft", "energy_above_hull_meV_per_atom": 0, "magnetic_order": "none"}, "notes_on_the_results": {"notes": ["The conductivity isn't settled, since in displacements as large as thermal motion's at 600 K the cubic forces are 32.3% of the harmonic ones, and we trust force constants of the lattice at rest only up to 30%. The fitted force constants give no imaginary phonon.", "Its phonons' widths are on average 11.4% of their frequencies, where we trust this perturbation theory only up to 8%. Without four-phonon scattering, whose calculated rates are unsure once they are so high, the mean width would be 6.7%. The solution itself came to 0.41 W/(m K), as a mean over directions. That and the figures below may be far off, and count as no values. In our tests, crystals that were too anharmonic mostly came out at 0.4 to 0.9 times their measured conductivities, but CuI at 4 times. The force constants were fitted to the forces in 86 randomly displaced supercells, with Born charges found by perturbation theory with r²SCAN.", "By direction, the solution came to 0.48 W/(m K) along a, 0.35 along b and 0.41 along c.", "The heat capacity is 1.76 MJ/(m³ K). In displacements as large as classical thermal motion's, the cubic forces are 32% of the harmonic ones. The strongest bonds set that figure, which says little of a loosely held atom. Over all the modes, most of which carry little heat, the phonons' widths are on average 11.4% of their frequencies, and would be 6.7% without four-phonon scattering. Four-phonon collisions make 43% of the scattering of those that carry the heat.", "Half of the heat is carried by phonons below 23 cm⁻¹, and nine tenths below 88, in a spectrum that reaches 402 and whose widest gap runs from 281 to 350. Half is carried by free paths of over 9.2 nm, in modes that hold 0.35% of the heat capacity. Half is carried by phonons that are faster than 1.5 km/s, and half by those that live longer than 4.7 ps. These medians follow whichever modes still carry the heat, so more scattering can raise them.", "By frequency, in steps of 25 cm⁻¹ from zero, the shares of the heat are 56, 21, 9, 6, 0, 1, 0, 1 and 1%, with 5% above 225. By branch, counted from the lowest at each wavevector, the first 6 carry 28, 31, 8, 3, 1 and 1%, and the other 42 together 27%.", "These are the 8 modes with the largest shares of the heat on this mesh of 441 wavevectors, each with its number of equivalent wavevectors, its frequency, speed and lifetime, and their joint share: branch 1 at q = (1/7, 0, 0), ×2, 10 cm⁻¹, 1.7 km/s, 45 ps, 5.5%; branch 2 at q = (1/7, 0, 0), ×2, 11 cm⁻¹, 1.8 km/s, 38 ps, 5.2%; branch 2 at q = (0, 1/7, 1/9), ×4, 16 cm⁻¹, 2.1 km/s, 13 ps, 4.2%; branch 1 at q = (1/7, 0, 1/9), ×4, 13 cm⁻¹, 1.6 km/s, 18 ps, 3.3%; branch 2 at q = (0, 0, 1/9), ×2, 9 cm⁻¹, 1.6 km/s, 37 ps, 3.3%; branch 2 at q = (0, 1/7, 0), ×2, 11 cm⁻¹, 1.6 km/s, 28 ps, 3.2%; branch 2 at q = (1/7, 1/7, 0), ×4, 16 cm⁻¹, 1.5 km/s, 19 ps, 3.2%; branch 1 at q = (0, 1/7, 0), ×2, 11 cm⁻¹, 1.5 km/s, 27 ps, 2.8%. The modes nearest Γ also stand for the longer waves that the mesh misses, so their shares, and those of the lowest frequencies, depend on the mesh. The four-phonon rates are sampled at random, so the lifetime and share of a mode that is scattered mostly that way can be far off.", "It would be 59% higher without four-phonon scattering, the same with one isotope of each element, and the same by relaxation times. Tunnelling between modes gives 46% of it, or 0.19 W/(m K), which is left out of the shares of the heat above. Our own correction for the longest sound waves, which phono3py's mesh samples poorly, gives 10% of the conductivity. In grains of 100 nm, whose walls scatter every phonon, it is 0.37 W/(m K), or 90% as much. Of the heat in those grains, tunnelling aside, half is carried below 26 cm⁻¹ and nine tenths below 95, and the lowest three branches carry 62%. With the bulk crystal's tunnelling, the conductivity within such a grain is 0.42 W/(m K) along a, 0.32 along b and 0.38 along c. Tunnelling isn't calculated again for the mean values without four-phonon scattering, with one isotope of each element and in grains, but is held at 0.19 W/(m K).", "By the fitted force constants, the lowest optical mode at Γ is 29 cm⁻¹, moving the atoms mostly along a, with 87% of its kinetic energy on Ag and 13% on S; and the lowest mode of the waves that double the cell, at q = (0, 1/2, 0), is 25 cm⁻¹, moving the atoms mostly along a, with 49% of its kinetic energy on Ag, 21% on Cd, 19% on S and 11% on Ge. Under 40 cm⁻¹ the fit can be off by tens of cm⁻¹, and can hide a weak instability.", "At 600 K its phonons are strongly damped. Heat then also shifts their frequencies, which is left out, and can change the value by a third or more.", "A separate calculation of its harmonic spectrum, by frozen waves, found no imaginary mode at its own wavevectors."]}, "run_times": {"this_property": ["Drawing of randomly displaced supercells: 2 s on 4 vCPUs (AMD EPYC).", "r²SCAN single point, 90 runs: from 9 s (48 atoms, 6 k-points) to 77 s (80 atoms, 12 k-points) on 16 vCPUs (AMD EPYC), summing to 30 min.", "r²SCAN DFPT permittivity and Born charges with their ground state (16 atoms, 72 k-points, 294-point k-mesh for the density and further k-points of its own for the field's response): 2.9 min on 16 vCPUs (AMD EPYC).", "phono3py and FourPhonon, phonon Boltzmann transport with three-phonon scattering and randomly sampled four-phonon processes, after a fit of force constants to given forces (16 atoms, 441 three-phonon q-points): 3.6 min on 16 vCPUs (AMD EPYC).", "Together these used 9.8 vCPU-hours."]}}